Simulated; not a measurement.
{"formula": "Ta2O5", "space_group": "C2", "property": "Seebeck coefficient against doping and temperature", "of": {"carriers": "electrons"}, "method": {"name": "Boltzmann equation at a constant relaxation time, on r²SCAN's bands with spin–orbit coupling", "program": "The DFT code and BoltzTraP2 26.3.1"}, "notes": ["BoltzTraP2 interpolated the bands from 453 k-points that symmetry leaves distinct, and misses further points near the edges by about 1 meV.", "Each mass is that of one parabolic band with as many electrons and the same conductivity or Seebeck coefficient.", "The values without an axis are for grains of all orientations side by side. In so low a symmetry the axes are the conductivity's principal ones, which are found anew at each doping and temperature.", "While one sign of carrier conducts, the coefficient depends on how the relaxation time changes with energy, and not on its length. The second set of values has scattering in proportion to the density of states, which in doped crystals missed measurements by more, nearly always falling short, and sometimes had the wrong sign.", "Doping only moves the Fermi level in the static crystal's bands, which is crude at 10²¹ per cm³. Phonon drag and polarons are left out, and whether the crystal can be so doped or so heated isn't calculated.", "The remaining notes are on the crystal's structure and ground state.", "The gap in r²SCAN is typically 20 to 30% too narrow, by our tests."], "caution": "Some of these results are doubtful; see the notes after them.", "values": {"net_doping_per_cm3": [1e+18, 1e+19, 1e+20, 1e+21], "seebeck_coefficient_microvolt_per_K": {"300 K": [-589, -391, -203, -75], "600 K": [-694, -496, -302, -138], "900 K": [-757, -559, -363, -182]}, "seebeck_coefficient_with_scattering_by_density_of_states_microvolt_per_K": {"300 K": [-532, -335, -149, -18], "600 K": [-620, -422, -228, -68], "900 K": [-680, -482, -287, -114]}, "seebeck_coefficient_by_axis_microvolt_per_K": {"best conducting": {"300 K": [-588, -391, -202, -73], "600 K": [-691, -493, -299, -137], "900 K": [-756, -558, -362, -182]}, "second": {"300 K": [-593, -395, -207, -80], "600 K": [-699, -501, -307, -140], "900 K": [-759, -561, -364, -181]}, "third": {"300 K": [-581, -384, -195, -67], "600 K": [-689, -492, -298, -135], "900 K": [-758, -560, -363, -184]}}, "conductivity_over_relaxation_time_1e18_per_ohm_m_s": {"300 K": [0.023, 0.23, 2.2, 19], "600 K": [0.02, 0.2, 2.0, 17], "900 K": [0.017, 0.17, 1.7, 16]}, "conductivity_over_relaxation_time_by_axis_1e18_per_ohm_m_s": {"best conducting": {"300 K": [0.031, 0.31, 3.1, 26], "600 K": [0.027, 0.27, 2.7, 23], "900 K": [0.023, 0.23, 2.3, 21]}, "second": {"300 K": [0.026, 0.26, 2.6, 23], "600 K": [0.024, 0.24, 2.4, 22], "900 K": [0.021, 0.21, 2.1, 19]}, "third": {"300 K": [0.011, 0.1, 1.0, 7.2], "600 K": [0.0088, 0.088, 0.85, 6.9], "900 K": [0.0076, 0.076, 0.74, 6.5]}}, "fermi_level_above_the_conduction_band_bottom_eV": {"300 K": [-0.11, -0.05, 0.02, 0.15], "600 K": [-0.29, -0.17, -0.04, 0.12], "900 K": [-0.49, -0.31, -0.13, 0.08]}, "conductivity_mass_in_electron_masses": {"300 K": [1.2, 1.2, 1.3, 1.5], "600 K": [1.4, 1.4, 1.4, 1.6], "900 K": [1.6, 1.6, 1.6, 1.8]}, "seebeck_mass_in_electron_masses": {"300 K": [2.1, 2.1, 2.1, 2.6], "600 K": [2.4, 2.4, 2.4, 2.7], "900 K": [2.6, 2.6, 2.6, 2.7]}, "highest_power_factor_over_relaxation_time_1e10_W_per_m_K2_s": {"300 K": 11, "600 K": 33, "900 K": 52}, "doping_at_that_power_factor_per_cm3": {"300 K": 1e+21, "600 K": 1e+21, "900 K": 1e+21}, "seebeck_coefficient_at_that_power_factor_microvolt_per_K": {"300 K": -75, "600 K": -138, "900 K": -182}, "with_a_coefficient_of_at_least_100_microvolt_per_K": {"highest_power_factor_over_relaxation_time_1e10_W_per_m_K2_s": {"300 K": 11}, "doping_at_that_power_factor_per_cm3": {"300 K": 4e+20}, "seebeck_coefficient_at_that_power_factor_microvolt_per_K": {"300 K": -114}}, "gap_of_these_bands_eV": 2.87}, "structure": {"cell": {"a": 6.028, "b": 5.129, "c": 5.768, "beta": 118.21}, "sites": [["Ta", "4c", 0.1906, 0, 0.7938], ["O", "2a", 0, 0.7608, 0], ["O", "4c", 0.0751, 0.3295, 0.8522], ["O", "4c", 0.1751, 0.9763, 0.4597]], "relaxed_in": "r²SCAN", "starting_structure": "a calculated one from the Materials Project"}, "ground_state": {"method": "r²SCAN", "program": "dft", "energy_above_hull_meV_per_atom": 413, "magnetic_order": "none"}, "notes_on_the_results": {"notes": ["The bands have a gap of 2.87 eV, against a gap of 2.87 eV without spin–orbit coupling.", "Within 0.3 eV of their bottom, the conduction bands have minima at the zone-boundary point k = (0.5, 0.5, 0) (2 valleys). Here k is in the reciprocal axes of the conventional cell. Valleys with a barrier of under 15 meV between them count as one.", "The highest power factor is sought among the dopings of 10¹⁷ to 10²¹ per cm³ that give the coefficient the carriers' own sign, and leave the Fermi level within 0.5 eV of the gap. At 300, 600 and 900 K it is still rising at one of those limits. At 300 K its coefficient is under 100 μV/K in size, so the carriers' own conduction of heat would leave a poor thermoelectric.", "The remaining notes are on the crystal's structure and ground state.", "The crystal lies 413 meV per atom above another structure of this formula, one built by analogy with a form of Nb₂O₅, in space group C2/c."], "on_the_method": {"known_error": "In our only tests with gaps over 1 eV in r²SCAN, on three oxides and TiCoSb, whose gaps reach 2.2 eV, it fell short of all 14 measured coefficients, typically by a third."}}, "run_times": {"this_property": ["r²SCAN+SOC single point with band energies, 3 runs (7 atoms, 128 k-points): from 11 s (bands at 105 k-points) to 18 s (bands at 249 k-points) on 16 vCPUs (AMD EPYC), summing to 41 s.", "BoltzTraP2, band interpolation and Boltzmann transport (7 atoms, 12 bands, 453 irreducible k-points): 21 s on 4 vCPUs (AMD EPYC).", "BoltzTraP2, band interpolation and search for valleys (7 atoms, 12 bands, 453 irreducible k-points): 11 s on 4 vCPUs (AMD EPYC).", "Together these used 13 vCPU-minutes."]}}